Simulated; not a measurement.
{"formula": "Ru", "space_group": "P6_3/mmc", "property": "relaxed structure and ground state", "method": {"name": "PBE+D3", "program": "dft", "in_general": "The crystal is relaxed with density functional theory in a plane-wave PAW code, using PBE+D3, with spin. That is PBE, a GGA functional, with the D3(BJ) correction for dispersion forces. DFT starts from a learned potential's guess (PET-MAD or PET-OMat) where that lies near the starting structure, and from the starting structure too where the guess goes far. A few collinear magnetic orders are tried wherever a moment survives, and the relaxation keeps the starting symmetry unless such an order lowers it. All this is at 0 K, for perfectly ordered crystals, without zero-point energy, spin–orbit coupling or a Hubbard U."}, "values": {"volume_Å3_per_atom": 13.44, "density_g_per_cm3": 12.49, "formation_energy_eV_per_atom": 0.0, "band_gap_eV": 0.0, "magnetic_order": "none"}, "structure": {"cell": {"a": 2.699, "c": 4.262}, "sites": [["Ru", "2c", "1/3", "2/3", 0.25]], "relaxed_in": "PBE+D3", "starting_structure": "a measured one from the Crystallography Open Database", "before_relaxation": {"space_group": "P6_3/mmc", "cell": {"a": 2.706, "c": 4.282}, "sites": [["Ru", "2c", "1/3", "2/3", 0.25]]}}, "measured": ["Measured at an unlisted temperature: a = 2.706 Å and c = 4.282 Å (Zapiski Vserossijskogo Mineralogicheskogo Obshchestva 127, 41, 1998; COD 9017842). The relaxed volume is 1.0% smaller."], "notes_on_the_results": {"notes": ["Relaxed Ru: space group P6_3/mmc, 2 atoms in the primitive cell, 13.44 Å³ per atom, 12.49 g/cm³", "Neighbours: Ru has 12 Ru (6 at 2.64 and 6 at 2.70 Å) [anticuboctahedron].", "Formation energy: 0.000 eV per atom, from hcp Ru (space group P6_3/mmc).", "Magnetism: no moments. No lower state came from starting with parallel spins.", "Band gap (PBE+D3): none, so it is a metal. The density of states at the Fermi level, averaged over about 0.1 eV, is 0.80 per eV per atom."]}, "run_times": {"this_calculation": ["PBE+D3 single point, 3 runs (2 atoms): from 1 s (2,560 k-points, light settings) to 3 s (2,560 k-points, spin-polarised, light settings) on 4 vCPUs, summing to 6 s.", "PBE+D3 relaxation, 2 runs (2 atoms, 4 steps): 5 s (3,888 k-points) and 10 s (10,000 k-points) on 4 vCPUs (AMD EPYC).", "PBE+D3 single point with band energies (2 atoms, 2,025 k-points, bands at 549 k-points): 3 s on 4 vCPUs (AMD EPYC).", "s-dftd3, D3 dispersion energies at several volumes (2 atoms): 1 s on 4 vCPUs (AMD EPYC).", "Together these used 1.7 vCPU-minutes."]}}